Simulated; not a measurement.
{"formula": "ZrIrZn2", "space_group": "Pmmn", "property": "relaxed structure and formation energy", "method": {"name": "r²SCAN", "program": "dft", "known_error": "On alloys and other crystals with few anions or none in our tests, it missed measured formation enthalpies by 0.05 eV per atom and volumes by 1.5% on average. Its competing phases and elements may have used any of our builds. Put on one zero, their energies agreed within 0.13 meV per atom in nine of ten, but about one magnetic run in fifty ended in another state."}, "notes": ["DFT took every step of the relaxation. No distortion of lower symmetry was looked for, except any that an order of spins or orbitals brings, so the crystal may be unstable against one.", "The values with spin–orbit coupling rest on a further run, with no atom moved. All the others leave it out.", "The hull is built from a list of measured and predicted phases of these elements, in the same method. Most of those were relaxed by a learned potential and then loosely by DFT, which in a few left the potential's cell as it was.", "In our tests the cohesive energies of 22 transition metals missed by 0.4 eV per atom on average, and a compound carries its elements' errors in proportion.", "The states at the Fermi level are averaged over about 0.1 eV.", "The formation energy is relative to ω-Zr (lower in r²SCAN than its usual form), fcc Ir and hcp Zn.", "Our list of phases has no other structure of this formula, so none was compared."], "caution": "Some of these results are doubtful; see the notes after them.", "structure": {"origin_choice": 2, "cell": {"a": 4.503, "b": 5.747, "c": 4.859}, "sites": [["Zr", "2a", 0.25, 0.25, 0.1275], ["Ir", "2b", 0.25, 0.75, 0.1892], ["Zn", "4e", 0.25, 0.5089, 0.6497]], "relaxed_in": "r²SCAN", "before_relaxation": {"source": "a calculated one from the Alexandria database", "space_group": "Pmmn", "origin_choice": 2, "cell": {"a": 4.553, "b": 5.796, "c": 4.905}, "sites": [["Zr", "2a", 0.25, 0.25, 0.1264], ["Ir", "2b", 0.25, 0.75, 0.1869], ["Zn", "4e", 0.25, 0.5092, 0.6496]]}}, "values": {"formation_energy_eV_per_atom": -0.566, "energy_above_hull_meV_per_atom": 66, "cohesive_energy_eV_per_atom": 4.51, "band_gap_eV": 0.0, "states_at_fermi_level_per_eV_per_atom": 0.37, "unenhanced_sommerfeld_coefficient_mJ_per_K2_per_mol_of_atoms": 0.87, "density_g_per_cm3": 10.94, "volume_Å3_per_atom": 15.72, "magnetic_order": "none", "formation_energy_with_spin_orbit_eV_per_atom": -0.561, "band_gap_with_spin_orbit_eV": 0.0, "states_at_fermi_level_with_spin_orbit_per_eV_per_atom": 0.38, "dimensions_of_bonding": 3, "is_polar": false, "nearest_neighbours_Å": {"Ir–Zn": 2.63, "Zr–Ir": 2.73}, "neighbours": {"Zr": "4 Ir (2 at 2.73 and 2 at 2.89 Å) and 8 Zn (2 at 2.76, 4 at 2.86 and 2 at 2.94 Å) [anticuboctahedron]", "Ir": "8 Zn (2 at 2.63, 4 at 2.81 and 2 at 2.97 Å) and 4 Zr (2 at 2.73 and 2 at 2.89 Å) [anticuboctahedron]", "Zn": "4 Ir (1 at 2.63, 2 at 2.81 and 1 at 2.97 Å), 4 Zn (2 at 2.68, 1 at 2.77 and 1 at 2.98 Å) and 4 Zr (1 at 2.76, 2 at 2.86 and 1 at 2.94 Å) [anticuboctahedron]"}, "shortest_distances_of_other_pairs_Å": {"Zr–Zr": 3.86}, "lowest_mixture_of_other_formulas": [{"formula": "ZrIrZn", "space_group": "Cmcm", "share_of_atoms": 0.692, "formation_energy_eV_per_atom": -0.81, "structure_is_from": "Alexandria"}, {"formula": "ZrIr2Zn20", "space_group": "Fd-3m", "share_of_atoms": 0.223, "formation_energy_eV_per_atom": -0.244, "structure_is_by_analogy": true}, {"formula": "Zr5Zn39", "space_group": "C2/m", "share_of_atoms": 0.085, "formation_energy_eV_per_atom": -0.203, "structure_is_from": "the Materials Project"}], "energy_above_that_mixture_meV_per_atom": 66, "lower_form_from_a_second_start": {"space_group": "Pmmn", "origin_choice": 2, "cell": {"a": 4.252, "b": 5.536, "c": 5.58}, "sites": [["Zr", "2a", 0.25, 0.25, 0.0717], ["Ir", "2b", 0.25, 0.75, 0.2265], ["Zn", "4e", 0.25, 0.5024, 0.6273]]}}, "notes_on_the_results": {"notes": ["Started from a learned potential's guess instead, DFT relaxes the crystal into another form, with space group Pmmn and 16.42 Å³ per atom, which is 14 meV per atom lower, and which the energy above the hull doesn't count.", "Neighbours in that form: Zr has 4 Ir (2 at 2.70 and 2 at 2.90 Å), 6 Zn (2 at 2.85 and 4 at 3.04 Å) and 4 Zr at 3.58 Å [2 more Zn at 3.40 Å]. Ir has 6 Zn (2 at 2.62 and 4 at 2.67 Å) and 4 Zr (2 at 2.70 and 2 at 2.90 Å). Zn has 4 Zn (2 at 2.56, 1 at 2.74 and 1 at 2.79 Å), 3 Ir (1 at 2.62 and 2 at 2.67 Å) and 3 Zr (1 at 2.85 and 2 at 3.04 Å).", "The other values and the later notes are of the crystal, and not of that form.", "No lower state came from starting with parallel or opposed spins."]}, "run_times": {"relaxation_and_ground_state": ["The learned potential PET-MAD, first guess at the structure, which DFT may not use (8 atoms): 15 s on 4 vCPUs (AMD EPYC).", "r²SCAN single point, 17 runs (8 atoms): from 5 s (72 k-points, spin-polarised) to 38 s (240 k-points, spin-polarised, light settings) on 4 vCPUs, summing to 4.4 min.", "r²SCAN single point, 8 runs (16 atoms, spin-polarised, light settings): from 7 s (140 k-points) to 29 s (128 k-points) on 16 vCPUs, summing to 2.2 min.", "r²SCAN relaxation, 4 runs (8 atoms): from 7 s (300 k-points, 7 steps) to 19 s (672 k-points, 6 steps) on 16 vCPUs, summing to 56 s.", "r²SCAN relaxation (8 atoms, 120 k-points, 5 steps): 7 s on 4 vCPUs (AMD EPYC).", "r²SCAN single point with band energies (8 atoms, 360 k-points, bands at 280 k-points): 10 s on 16 vCPUs (Intel Xeon).", "r²SCAN single point with density of states (8 atoms, 180 k-points, 1,440-point k-mesh for the density of states): 13 s on 16 vCPUs (Intel Xeon).", "r²SCAN+SOC single point with density of states (8 atoms, 180 k-points, 1,440-point k-mesh for the density of states): 31 s on 16 vCPUs (Intel Xeon).", "Together these used 84 vCPU-minutes."]}}